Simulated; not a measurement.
{"formula": "Ba2MgAu3Sb4", "space_group": "P-4m2", "property": "relaxed structure and formation energy", "method": {"name": "r²SCAN+rVV10", "program": "dft"}, "notes": ["A learned potential took the relaxation's first steps, and DFT finished it. No distortion of lower symmetry was looked for, except any that an order of spins or orbitals brings, so the crystal may be unstable against one.", "The values with spin–orbit coupling rest on a further run, with no atom moved. All the others leave it out.", "The hull is built from a list of measured and predicted phases of these elements, in the same method. Most of those were relaxed by a learned potential and then loosely by DFT, which in a few left the potential's cell as it was.", "In our tests the cohesive energies of 22 transition metals missed by 0.4 eV per atom on average, and a compound carries its elements' errors in proportion.", "The states at the Fermi level are averaged over about 0.1 eV.", "A label such as Au1 counts that element's sites, in the structure's order.", "The formation energy is relative to bcc Ba, hcp Mg, fcc Au and rhombohedral Sb.", "Our list of phases has no other structure of this formula, so none was compared."], "values": {"formation_energy_eV_per_atom": -0.722, "energy_above_hull_meV_per_atom": 53, "cohesive_energy_eV_per_atom": 3.61, "band_gap_eV": 0.0, "states_at_fermi_level_per_eV_per_atom": 0.13, "unenhanced_sommerfeld_coefficient_mJ_per_K2_per_mol_of_atoms": 0.31, "density_g_per_cm3": 8.49, "volume_Å3_per_atom": 26.92, "magnetic_order": "none", "formation_energy_with_spin_orbit_eV_per_atom": -0.723, "band_gap_with_spin_orbit_eV": 0.0, "states_at_fermi_level_with_spin_orbit_per_eV_per_atom": 0.14, "dimensions_of_bonding": 3, "is_polar": false, "nearest_neighbours_Å": {"Au–Sb": 2.72, "Mg–Sb": 2.88, "Ba–Au": 3.67}, "neighbours": {"Ba": "6 Au (4 at 3.67 and 2 at 3.81 Å), 8 Sb (4 at 3.69 and 4 at 3.71 Å) and 2 Mg at 3.81 Å", "Mg": "4 Sb at 2.88 Å, 4 Au at 3.42 Å and 4 Ba at 3.81 Å", "Au1": "4 Sb at 2.88 Å, 4 Mg at 3.42 Å and 4 Ba at 3.81 Å", "Au2": "5 Sb (1 at 2.72 and 4 at 2.84 Å) and 4 Ba at 3.67 Å", "Sb1 and Sb2": "4 Au at 2.84 Å, 4 Sb at 3.42 Å and 4 Ba at 3.71 Å [distorted cuboctahedron]", "Sb3": "3 Au (1 at 2.72 and 2 at 2.88 Å), 2 Mg at 2.88 Å and 4 Ba at 3.69 Å"}, "lowest_mixture_of_other_formulas": [{"formula": "BaAuSb", "space_group": "P6_3/mmc", "share_of_atoms": 0.6, "formation_energy_eV_per_atom": -1.061, "structure_is_from": "the Materials Project"}, {"formula": "MgAuSb", "space_group": "F-43m", "share_of_atoms": 0.3, "formation_energy_eV_per_atom": -0.459, "structure_is_by_analogy": true}, {"formula": "Sb", "share_of_atoms": 0.1}], "energy_above_that_mixture_meV_per_atom": 53}, "structure": {"cell": {"a": 4.834, "c": 11.521}, "sites": [["Ba", "2g", 0, 0.5, 0.2557], ["Mg", "1a", 0, 0, 0], ["Au", "1b", 0.5, 0.5, 0], ["Au", "2g", 0, 0.5, 0.6287], ["Sb", "1c", 0.5, 0.5, 0.5], ["Sb", "1d", 0, 0, 0.5], ["Sb", "2g", 0, 0.5, 0.8643]], "relaxed_in": "r²SCAN+rVV10", "before_relaxation": {"source": "a calculated one from the Alexandria database", "space_group": "P-4m2", "cell": {"a": 4.878, "c": 11.777}, "sites": [["Ba", "2g", 0, 0.5, 0.255], ["Mg", "1a", 0, 0, 0], ["Au", "1b", 0.5, 0.5, 0], ["Au", "2g", 0, 0.5, 0.6308], ["Sb", "1c", 0.5, 0.5, 0.5], ["Sb", "1d", 0, 0, 0.5], ["Sb", "2g", 0, 0.5, 0.8642]]}}, "notes_on_the_results": {"notes": ["No lower state came from starting with parallel spins."], "on_the_method": {"known_error": "On compounds with a large volume per atom in our tests, it missed measured formation enthalpies by 0.06 eV per atom and volumes by 1.7% on average. Its competing phases and elements may have used any of our builds. Put on one zero, their energies agreed within 0.13 meV per atom in nine of ten, but about one magnetic run in fifty ended in another state."}}, "run_times": {"relaxation_and_ground_state": ["The learned potential PET-MAD, first guess at the structure, which DFT may not use (10 atoms): 14 s on 4 vCPUs (AMD EPYC).", "r²SCAN+rVV10 single point, 5 runs (10 atoms): from 15 s (150 k-points, light settings) to 27 s (300 k-points) on 4 vCPUs (AMD EPYC), summing to 1.9 min.", "r²SCAN+rVV10 relaxation (10 atoms, 144 k-points, 4 steps): 12 s on 16 vCPUs (AMD EPYC).", "r²SCAN+rVV10 single point with band energies (10 atoms, 192 k-points, bands at 104 k-points): 26 s on 16 vCPUs (AMD EPYC).", "r²SCAN+rVV10 single point with density of states (10 atoms, 72 k-points, 576-point k-mesh for the density of states): 16 s on 16 vCPUs (AMD EPYC).", "r²SCAN+rVV10+SOC single point with density of states (10 atoms, 72 k-points, 576-point k-mesh for the density of states): 39 s on 16 vCPUs (AMD EPYC).", "Together these used 33 vCPU-minutes."]}}